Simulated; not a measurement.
{"formula": "Sr4AgIn12", "space_group": "Im-3m", "property": "optical response and colour of a metal", "method": {"name": "r²SCAN", "program": "dft", "known_error": "In our tests on 21 metals, its reflectance near 633 nm missed the measured one by 4 percentage points in the median, but by 19 to 28 in copper, TiN and AuAl₂, and in an earlier test by 38 in VN."}, "notes": ["The spectrum is that of independent particles, without local fields or spin–orbit coupling. The free electrons' damping isn't calculated, but taken as 0.1 eV. The transitions between bands are smeared by 0.1 eV, and their lifetimes, which would smooth peaks and dips, are left out.", "A reflectance is a flat surface's at normal incidence, and the colour is that of its mirror reflection in daylight. They and ε are means over polarisations. The film is free-standing and has that mean ε, and the sunlight is AM1.5G. The sphere is far smaller than the wavelength, and a value for a range is a mean over photon energy.", "The lowest plasmon is taken as the first energy at which ε₁ rises through zero with an ε₂ under 2, or under 5 if that zero is sharp. The strongest peak of energy loss can lie far higher. Over 8 eV ε₁ often grazes zero, so the plasmon can be many eV wide, and another zero could have counted. Its energy hasn't been tested against measurement."], "values": {"unscreened_plasma_energy_of_free_electrons_eV": 4.58, "lowest_plasmon_eV": 11.14, "interband_onset_eV": null, "reflectance_percent": {"450 nm": 72, "550 nm": 74, "633 nm": 77, "650 nm": 77}, "permittivity_at_633_nm": {"ε1": -19, "ε2": 16}, "interband_ε2": {"0.5 eV": 126, "0.75 eV": 99, "1 eV": 50, "1.25 eV": 40, "1.5 eV": 29, "2 eV": 15, "3 eV": 7.0, "5 eV": 5.2}, "plasmonic_quality_−ε1/ε2_at_633_nm": 1.2, "colour_CIELAB": {"L*": 89, "a*": 2, "b*": 3, "C*": 3}, "sunlight_absorbed_by_an_opaque_piece_percent": 23, "daylight_through_a_10_nm_film_percent": 26, "absorption_of_a_small_sphere_in_water_um2_per_um3": {"400 to 700 nm": 16, "700 to 1350 nm": 2.7}, "mean_interband_ε2_from_800_to_2500_nm": 65}, "structure": {"cell": {"a": 9.788}, "sites": [["Sr", "8c", 0.25, 0.25, 0.25], ["Ag", "2a", 0, 0, 0], ["In", "12d", 0.25, 0, 0.5], ["In", "12e", 0.294, 0, 0]], "relaxed_in": "r²SCAN", "starting_structure": "a calculated one from the Alexandria database"}, "ground_state": {"method": "r²SCAN", "program": "dft", "energy_above_hull_meV_per_atom": 66, "magnetic_order": "none"}, "notes_on_the_results": {"notes": ["With the transitions between bands, the lowest plasmon lies at 11.14 eV, where the mean ε₁ rises through zero and ε₂, with the free electrons' part, is 0.24.", "Up to 8 eV, the mean ε₂ of the transitions between bands has a local peak of 5.2 at 5.0 eV. It is already over 1 at 0.3 eV, the lowest energy that is looked at, so no onset is given. A clear window, in which it stays under 1 just above the plasmon, is looked for only where the plasmon lies under 5 eV.", "Between 0.5 and 5 eV, a small sphere of it in water absorbs with its most prominent peak at 4.28 eV, where its cross-section for each volume is 123 μm² per μm³ and ε is −3.3 + 3.7i. The sphere's plasmon needs ε₁ near −3.5 and a small ε₂."]}, "run_times": {"this_property": ["r²SCAN single point with independent-particle optics (17 atoms, 5×5×5 k-mesh, 257 bands, k·p interpolation between the k-points): 2.1 min on 4 vCPUs (AMD EPYC)."]}}